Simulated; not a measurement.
{"formula": "Zn2Al2Sn", "space_group": "I4/mmm", "property": "relaxed structure and formation energy", "method": {"name": "r²SCAN", "program": "dft", "known_error": "On alloys and other crystals with few anions or none in our tests, it missed measured formation enthalpies by 0.05 eV per atom and volumes by 1.5% on average. Its competing phases and elements may have used any of our builds. Put on one zero, their energies agreed within 0.13 meV per atom in nine of ten, but about one magnetic run in fifty ended in another state."}, "notes": ["A learned potential took the relaxation's first steps, and DFT finished it. No distortion of lower symmetry was looked for, except any that an order of spins or orbitals brings, so the crystal may be unstable against one.", "The values with spin–orbit coupling rest on a further run, with no atom moved. All the others leave it out.", "The hull is built from a list of measured and predicted phases of these elements, in the same method. Most of those were relaxed by a learned potential and then loosely by DFT, which in a few left the potential's cell as it was.", "The states at the Fermi level are averaged over about 0.1 eV.", "The formation energy is relative to hcp Zn, fcc Al and grey Sn.", "Our list of phases has no other structure of this formula, so none was compared.", "r²SCAN puts grey tin, the reference for Sn, about 0.1 eV per atom too far below white tin, the metal (against the real difference in Mehl et al., arXiv:2010.07168). So a metal's formation energy can be about 0.1 eV too high for each Sn atom, as our fit to measured intermetallics also finds, with a wide scatter. That changes its energy above the hull only where elemental Sn is a competing phase."], "structure": {"cell": {"a": 4.013, "c": 11.501}, "sites": [["Zn", "4e", 0, 0, 0.3945], ["Al", "4d", 0, 0.5, 0.25], ["Sn", "2a", 0, 0, 0]], "relaxed_in": "r²SCAN", "before_relaxation": {"source": "a calculated one from the Open Quantum Materials Database", "space_group": "I4/mmm", "cell": {"a": 4.03, "c": 11.674}, "sites": [["Zn", "4e", 0, 0, 0.3946], ["Al", "4d", 0, 0.5, 0.25], ["Sn", "2a", 0, 0, 0]]}}, "values": {"formation_energy_eV_per_atom": 0.135, "energy_above_hull_meV_per_atom": 135, "cohesive_energy_eV_per_atom": 2.54, "band_gap_eV": 0.0, "states_at_fermi_level_per_eV_per_atom": 0.38, "unenhanced_sommerfeld_coefficient_mJ_per_K2_per_mol_of_atoms": 0.9, "density_g_per_cm3": 5.44, "volume_Å3_per_atom": 18.52, "magnetic_order": "none", "formation_energy_with_spin_orbit_eV_per_atom": 0.137, "band_gap_with_spin_orbit_eV": 0.0, "states_at_fermi_level_with_spin_orbit_per_eV_per_atom": 0.38, "dimensions_of_bonding": 3, "is_polar": false, "nearest_neighbours_Å": {"Zn–Zn": 2.43, "Zn–Al": 2.61, "Zn–Sn": 3.09}, "neighbours": {"Zn": "1 Zn at 2.43 Å, 4 Al at 2.61 Å and 4 Sn at 3.09 Å", "Al": "4 Zn at 2.61 Å and 4 Al at 2.84 Å", "Sn": "8 Zn at 3.09 Å"}, "shortest_distances_of_other_pairs_Å": {"Al–Sn": 3.51}, "lowest_mixture_of_other_formulas": [{"formula": "Al", "share_of_atoms": 0.4}, {"formula": "Zn", "share_of_atoms": 0.4}, {"formula": "Sn", "share_of_atoms": 0.2}], "energy_above_that_mixture_meV_per_atom": 135}, "notes_on_the_results": {"notes": ["No lower state came from starting with parallel or opposed spins."]}, "run_times": {"relaxation_and_ground_state": ["The learned potential PET-MAD, first guess at the structure, which DFT may not use (5 atoms): 13 s on 4 vCPUs (AMD EPYC).", "r²SCAN single point, 9 runs: from 5 s (5 atoms, 392 k-points, light settings) to 12 s (10 atoms, 196 k-points, spin-polarised, light settings) on 4 vCPUs (Intel Xeon), summing to 79 s.", "r²SCAN single point (10 atoms, 288 k-points, spin-polarised, light settings): 10 s on 16 vCPUs (Intel Xeon).", "r²SCAN relaxation, 3 runs (5 atoms): from 9 s (400 k-points, 2 steps) to 18 s (972 k-points, 5 steps) on 4 vCPUs (Intel Xeon), summing to 39 s.", "r²SCAN single point with band energies (5 atoms, 512 k-points, bands at 187 k-points): 14 s on 4 vCPUs (Intel Xeon).", "r²SCAN single point with density of states (5 atoms, 243 k-points, 1,944-point k-mesh for the density of states): 10 s on 4 vCPUs (Intel Xeon).", "r²SCAN+SOC single point with density of states (5 atoms, 243 k-points, 1,944-point k-mesh for the density of states): 6 s on 16 vCPUs (AMD EPYC).", "Together these used 15 vCPU-minutes."]}}